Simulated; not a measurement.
{"formula": "CsYUSe5", "space_group": "Cmcm", "property": "magnetic ground state among collinear orders", "method": {"name": "r²SCAN+rVV10", "program": "dft", "known_error": "On compounds of Ce, Yb and the actinides in our tests, it told rightly whether a magnet has a net moment or is an antiferromagnet in 29 of 41, and gave moments to 30 of 43 that have no magnetic order. Its competing phases and elements may have used any of our builds. Put on one zero, their energies agreed within 0.13 meV per atom in nine of ten, but about one magnetic run in fifty ended in another state."}, "notes": ["The moments are spins alone, and a site's is that within a sphere whose radius is about 0.4 of its atom's shortest bond.", "A label such as Se1 counts that element's sites, in the structure's order.", "The values with spin–orbit coupling rest on a further run, with no atom moved and the spins started along c. All the others leave it out. A small change in an actinide's spin doesn't show that the coupling matters little.", "A partly filled 5f shell has several states in r²SCAN, and a calculation can end in one that is up to 0.1 eV per atom above the lowest, with another gap and another ranking of the magnetic orders.", "The moments on uranium are the spins alone, without the orbital moment, which opposes the spin and is usually as large or larger. The real moments on uranium, and their order, may be quite different, or they may vanish.", "The fillings of the 5f orbitals in these states weren't compared, so some of the difference between them may not be a coupling of the spins.", "r²SCAN puts the filled 5f levels of uranium too high and the empty ones too low, so the real gap may be much wider than r²SCAN's."], "caution": "Some of these results are doubtful; see the notes after them.", "structure": {"cell": {"a": 4.111, "b": 21.41, "c": 11.085}, "sites": [["Cs", "4c", 0, 0.1591, 0.25], ["Y", "4a", 0, 0, 0], ["U", "4c", 0, 0.3784, 0.25], ["Se", "4c", 0, 0.9751, 0.25], ["Se", "8f", 0, 0.2036, 0.6433], ["Se", "8f", 0, 0.4084, 0.5107]], "relaxed_in": "r²SCAN+rVV10", "starting_structure": "a calculated one, made by putting other elements into a structure from the Materials Project or the Crystallography Open Database and relaxing it with the learned potential PET-OMat"}, "values": {"magnetic_order": "antiferromagnetic", "kind_of_order_is_decided_in_this_method": true, "net_moment_μB_per_formula_unit": 0.0, "site_moments_μB": {"U": [2.01, -2.01], "Se1": [0.03, -0.03], "Se2": [0.03, -0.03]}, "with_spin_orbit": {"sizes_of_spin_moments_μB": {"U": 1.88}}, "without_it_on_the_same_k_points": {"sizes_of_spin_moments_μB": {"U": 2.01}}, "list_of_orders": [{"order": "the ground state's order (spins opposed in none of the U–U pairs at 4.11 Å, half at 7.61 Å and half at 8.06 Å)", "energy_meV_per_magnetic_atom": -44}, {"order": "spins opposed in all of the U–U pairs at 4.11 Å, none at 7.61 Å and half at 8.06 Å", "energy_meV_per_magnetic_atom": -43}, {"order": "spins opposed in all of the U–U pairs at 4.11 Å, all at 7.61 Å and half at 8.06 Å", "energy_meV_per_magnetic_atom": -42}, {"order": "spins opposed in all of the U–U pairs at 4.11 Å, half at 7.61 Å and half at 8.06 Å", "energy_meV_per_magnetic_atom": -18.4}, {"order": "parallel spins", "energy_meV_per_magnetic_atom": 0}]}, "ground_state": {"method": "r²SCAN+rVV10", "program": "dft", "energy_above_hull_meV_per_atom": 0}, "notes_on_the_results": {"notes": ["By their coarse meshes of k-points, the list's energies can be several meV off.", "Spins are parallel out to 4.11 Å, and opposed in half of the U–U pairs at 7.60 Å and in half at 8.07 Å.", "This is the lowest state found from nine collinear starts. The list's distances and energies, per U, are from rougher runs with fewer k-points, on the structure relaxed from parallel spins. With the two compared states relaxed and with the full k-points, this state lies 45 meV per U below parallel spins. The list leaves out further states, from 0.0 up."]}}